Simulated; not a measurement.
{"formula": "Mg2Ga", "space_group": "P-62c", "property": "surface energy and work function", "of": {"face": "(1 0 -1 1)", "terminations": ["Mg, with Mg at 0.59 Å and Ga at 0.96 Å beneath it as cut", "Mg, with Ga at 0.38 Å beneath it as cut"]}, "method": {"name": "r²SCAN on a slab", "program": "dft", "known_error": "In our r²SCAN tests, work functions were 0.2 eV too low on average and up to 0.7 (37 faces of 16 crystals), and five elements' mean surface energies within 21% of measurement; compounds' are untested."}, "notes": ["The surface stress is rough: in our test on one face of a metal, it went from 0.8 to 1.9 N/m with the mesh and the thickness.", "The cut breaks 23.0 Mg–Mg (3.07 to 3.45 Å) and 18.9 Mg–Ga (2.75 to 2.99 Å) bonds per nm², for the two new faces together.", "The slab's two sides differ, so its energy and stress are their means, and any pair of numbers is in the order of the terminations.", "The slab is bare and stoichiometric. A learned potential (PET-OMat) chose its cut and starting positions, from which r²SCAN relaxed it, with its middle held. A reconstruction may have been missed, and no other thickness was tried."], "structure": {"cell": {"a": 7.718, "c": 6.869}, "sites": [["Mg", "6g", 0.2777, 0, 0], ["Mg", "6h", 0.0219, 0.6269, 0.25], ["Ga", "2b", 0, 0, 0.25], ["Ga", "4f", "1/3", "2/3", 0.5347]], "relaxed_in": "r²SCAN", "starting_structure": "a measured one from the Crystallography Open Database", "slab": {"atoms": 54, "thickness_A": 14.4, "surface_cell": {"a": 7.72, "b": 10.33, "gamma": 68.1}}}, "values": {"mean_surface_energy_J_per_m2": 0.8, "work_function_eV": [3.66, 3.82], "mean_tensile_surface_stress_averaged_over_directions_N_per_m": 0.7, "outer_atoms_move_out_from_slab_middle_A": [{"Mg": -0.16}, {"Mg": -0.19}]}, "ground_state": {"method": "r²SCAN", "program": "dft", "energy_above_hull_meV_per_atom": 0, "magnetic_order": "none"}, "notes_on_the_results": {"notes": ["Another cut of this face gives 0.8 J/m², as the mean of its two sides."]}, "run_times": {"this_property": ["The learned potential PET-OMat, first guess at the structure, which DFT may not use (18 atoms): 7 s on 4 vCPUs (Intel Xeon).", "The learned potential PET-OMat, screening and relaxations of candidate slabs, 5 runs: from 80 s (at most 112 atoms, 1 face) to 2.8 min (at most 112 atoms, 12 faces) on 16 vCPUs, summing to 8.7 min.", "r²SCAN relaxation in a fixed cell, 5 runs (cell with vacuum): from 24 s (36 atoms, 25 k-points, 4 steps) to 6.3 min (72 atoms, 15 k-points, 14 steps) on 16 vCPUs (AMD EPYC), summing to 13 min.", "r²SCAN single point, 7 runs: from 26 s (36 atoms, 49 k-points, cell with vacuum) to 4.6 min (108 atoms, 24 k-points, cell with vacuum) on 16 vCPUs (AMD EPYC), summing to 13 min.", "r²SCAN single point, 2 runs: 73 s (18 atoms, 560 k-points) and 3.0 min (36 atoms, 336 k-points) on 16 vCPUs (AMD EPYC).", "r²SCAN single point (18 atoms, 490 k-points): 33 s on 4 vCPUs (Intel Xeon 6975P-C).", "Together these used 10 vCPU-hours.", "These runs were for 5 cuts of its faces together."]}}